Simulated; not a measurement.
{"formula": "HfIr", "space_group": "P2_1/m", "property": "plasma frequency and Fermi velocity", "method": {"name": "r²SCAN", "program": "The DFT code and BoltzTraP2 26.3.1", "known_error": "In our tests on 28 metals, its plasma frequencies missed the measured ones by 13% in the median and were mostly too high, most of all in the magnets Fe and FeSn, at 1.7 and 2.6 times the measured."}, "notes": ["BoltzTraP2 interpolated the bands from 792 irreducible k-points. The sums over the Fermi surface are at 300 K, without spin–orbit coupling. The plasma frequency is Drude's, unscreened. All electrons are taken to have one mean free path λ, which isn't calculated. Correlations that make electrons heavier are left out."], "structure": {"cell": {"a": 3.098, "b": 4.53, "c": 5.105, "beta": 100.01}, "sites": [["Hf", "2e", 0.0909, 0.25, 0.2797], ["Ir", "2e", 0.4386, 0.25, 0.8091]], "relaxed_in": "r²SCAN", "starting_structure": "a calculated one from the Materials Project"}, "values": {"plasma_frequency_eV": 4.89, "rms_fermi_velocity_1e5_m_per_s": 6.22, "resistivity_times_mean_free_path_1e-16_ohm_m2": 13.1, "lowest_plasma_frequency_eV": 3.83, "highest_plasma_frequency_eV": 5.94, "resistivity_times_mean_free_path_along_best_axis_1e-16_ohm_m2": 9.03, "resistivity_times_mean_free_path_along_worst_axis_1e-16_ohm_m2": 20.6}, "ground_state": {"method": "r²SCAN", "program": "dft", "energy_above_hull_meV_per_atom": 50, "magnetic_order": "none"}, "notes_on_the_results": {"notes": ["The plasma frequency is 5.94 eV along b, 4.69 along a and 3.83 normal to the ab plane, with a root mean square of 4.89. On their own k-mesh, these sums have 0.42 states per eV and atom at the Fermi level.", "The resistivity times λ is 9.03 × 10⁻¹⁶ Ω m² along b, 14.4 at 5° from a and 20.6 at 5° from the normal to the ab plane, with a harmonic mean of 13.1.", "The remaining notes are on the crystal's structure and ground state.", "The crystal lies 50 meV per atom above another structure of this formula, one built by analogy with a form of ZrIr, in space group Cmcm."]}, "run_times": {"this_property": ["r²SCAN single point with band energies, 2 runs (4 atoms, 600 k-points): 24 s (bands at 320 k-points) and 32 s (bands at 294 k-points) on 4 vCPUs (Intel Xeon).", "r²SCAN single point with band energies (4 atoms, 600 k-points, bands at 792 k-points): 9 s on 16 vCPUs (Intel Xeon).", "BoltzTraP2, band interpolation and Boltzmann transport, 2 runs (4 atoms, 4 bands): 9 s (294 irreducible k-points) and 9 s (792 irreducible k-points) on 4 vCPUs (AMD EPYC).", "Together these used 7.3 vCPU-minutes."]}}